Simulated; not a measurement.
{"formula": "PdIn2", "space_group": "Fddd", "property": "optical response and colour of a metal", "method": {"name": "r²SCAN", "program": "dft", "known_error": "In our tests on 21 metals, its reflectance near 633 nm missed the measured one by 4 percentage points in the median, but by 19 to 28 in copper, TiN and AuAl₂, and in an earlier test by 38 in VN."}, "notes": ["The spectrum is that of independent particles, without local fields or spin–orbit coupling. The free electrons' damping isn't calculated, but taken as 0.1 eV. The transitions between bands are smeared by 0.1 eV, and their lifetimes, which would smooth peaks and dips, are left out.", "A reflectance is a flat surface's at normal incidence, and the colour is that of its mirror reflection in daylight. They and ε are means over polarisations. The film is free-standing and has that mean ε, and the sunlight is AM1.5G. The sphere is far smaller than the wavelength, and a value for a range is a mean over photon energy.", "The lowest plasmon is taken as the first energy at which ε₁ rises through zero with an ε₂ under 2, or under 5 if that zero is sharp. The strongest peak of energy loss can lie far higher. Over 8 eV ε₁ often grazes zero, so the plasmon can be many eV wide, and another zero could have counted. Its energy hasn't been tested against measurement.", "The remaining notes are on the crystal's structure and ground state.", "The crystal's relaxation began in space group C2/c with 12 atoms in the primitive cell, and ended within 0.03 Å of the higher symmetry of space group Fddd."], "values": {"unscreened_plasma_energy_of_free_electrons_eV": 5.31, "least_unscreened_plasma_energy_over_polarisations_eV": 4.88, "polarisation_of_plasmon_and_onset": "along a", "lowest_plasmon_eV": 12.29, "interband_onset_eV": null, "reflectance_percent": {"450 nm": 62, "550 nm": 64, "633 nm": 66, "650 nm": 67}, "permittivity_at_633_nm": {"ε1": -11, "ε2": 19}, "interband_ε2": {"0.5 eV": 92, "0.75 eV": 64, "1 eV": 50, "1.25 eV": 40, "1.5 eV": 28, "2 eV": 19, "3 eV": 12, "5 eV": 5.4}, "plasmonic_quality_−ε1/ε2_at_633_nm": 0.59, "colour_CIELAB": {"L*": 84, "a*": 0, "b*": 2, "C*": 2}, "sunlight_absorbed_by_an_opaque_piece_percent": 29, "daylight_through_a_10_nm_film_percent": 22, "width_of_hyperbolic_range_eV": 0.0, "absorption_of_a_small_sphere_in_water_um2_per_um3": {"400 to 700 nm": 16, "700 to 1350 nm": 3.6}, "mean_interband_ε2_from_800_to_2500_nm": 51}, "structure": {"origin_choice": 2, "cell": {"a": 5.436, "b": 10.016, "c": 18.063}, "sites": [["Pd", "16g", 0.125, 0.125, 0.2533], ["In", "16f", 0.125, 0.284, 0.125], ["In", "16g", 0.125, 0.125, 0.5416]], "relaxed_in": "r²SCAN", "starting_structure": "a calculated one from the Alexandria database"}, "ground_state": {"method": "r²SCAN", "program": "dft", "energy_above_hull_meV_per_atom": 42, "magnetic_order": "none"}, "notes_on_the_results": {"notes": ["The free electrons' plasma energy is 5.31 eV (5.6 along a, 5.4 along b and 4.9 along c). The plasmon is given for light polarised along a, where the crystal conducts best. With the transitions between bands, the lowest plasmon lies at 12.29 eV, where that polarisation's ε₁ rises through zero and ε₂, with the free electrons' part, is 0.65.", "For light polarised along a, the ε₂ of the transitions between bands is already over 1 at 0.3 eV, the lowest energy that is looked at, so no onset is given. A clear window, in which it stays under 1 just above the plasmon, is looked for only where the plasmon lies under 5 eV.", "At 633 nm, by axis, ε is −13 + 17i along a, −5.8 + 17i along b and −15 + 23i along c. Depending on the polarisation, it reflects 69% along a, 59% along b and 70% along c, a contrast of 11 points.", "The absorption of a small sphere of it in water has no strong, clear peak between 0.5 and 5 eV, but rises to 99 μm² per μm³ by 5 eV. The sphere's plasmon needs ε₁ near −3.5 and a small ε₂.", "The remaining notes are on the crystal's structure and ground state.", "Another structure of this formula, one built by analogy with a form of PtIn₂, in space group Fm-3m, lies 33 meV per atom below the crystal."]}, "run_times": {"this_property": ["r²SCAN single point with independent-particle optics (12 atoms, 320 k-points, 181 bands, k·p interpolation between the k-points): 3.4 min on 16 vCPUs (Intel Xeon)."]}}